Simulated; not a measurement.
{"material": "amorphous Si₉₅Mg₅ oxide", "nominal_atomic_percent": {"Mg": 1.69, "O": 66.1, "Si": 32.2}, "how_its_cells_were_made": "The learned potential PET-MAD-S 1.6 cooled 6 melts of about 100 atoms (starting temperature 4000 to 4500 K) at 88 to 99 K/ps, with its pressure corrected to DFT's, to 45% of their starting temperature, and then to 300 K in a few ps. VASP, in r²SCAN+rVV10 without spin, then relaxed each glass's atoms and volume at 0 K. Springs kept the hot anions from pairing. So fast a quench leaves more disorder than a real glass has, and the composition may really crystallise or unmix.", "cell": "Number 3 of 6. One cell's values scatter about the glass's.", "atoms_in_the_cell": {"Mg": 2, "O": 66, "Si": 32}, "structure": {"method": "A learned potential's quench, last relaxed in r²SCAN+rVV10 by our DFT code.", "cubic_cell_side_angstrom": 11.553, "positions_angstrom": {"Mg": [[3.71, 3.6, 6.1], [7.38, 4.73, 1.77]], "O": [[8.97, 10.77, 10.24], [6.56, 2.86, 0.67], [5.92, 5.52, 0.8], [4.22, 8.67, 4.46], [4.2, 2.94, 10.93], [4.44, 0.14, 8.36], [4.56, 9.05, 8.78], [7.9, 3.04, 9.9], [2.69, 4.8, 9.78], [1.58, 11.53, 0.85], [1.6, 8.39, 5.02], [10.95, 6.82, 4.92], [8.72, 10.23, 6.3], [3.7, 2.78, 8.34], [6.74, 5.24, 3.52], [1.39, 6.83, 11.16], [3.36, 10.84, 2.6], [4.65, 1.05, 1.1], [11.33, 2.08, 1.46], [10.6, 10.73, 8.18], [2.8, 6.34, 3.92], [5.1, 0.96, 3.76], [10.94, 9.28, 3.9], [4.05, 10.05, 0.27], [9.23, 4.05, 1.52], [0.09, 0.12, 3.04], [9.92, 4.36, 5.3], [5.63, 8.13, 1.4], [8.46, 3.16, 7.22], [3.08, 3.41, 4.41], [0.58, 5.02, 6.53], [6.04, 7.57, 5.94], [4.7, 1.75, 6.23], [4.89, 7.25, 10.65], [6.84, 9.66, 4.51], [0.56, 4.78, 3.9], [9.01, 1.76, 0.35], [6.67, 9.76, 11.22], [9.79, 5.34, 7.7], [5.15, 6.47, 8.19], [6.88, 0.76, 10.71], [8.74, 1.0, 8.43], [6.46, 3.03, 4.9], [2.77, 7.26, 9.02], [11.48, 3.38, 8.46], [10.99, 11.29, 5.57], [10.87, 3.47, 10.98], [5.92, 10.63, 2.06], [2.21, 4.42, 2.08], [11.02, 8.84, 6.5], [1.88, 8.98, 1.18], [5.29, 10.07, 6.5], [1.0, 6.77, 2.15], [9.04, 11.12, 3.84], [1.7, 2.41, 10.12], [2.16, 1.84, 2.53], [4.42, 3.31, 2.12], [5.14, 5.03, 5.89], [6.75, 10.52, 8.74], [3.49, 7.0, 6.29], [3.46, 6.78, 1.18], [7.09, 0.57, 5.43], [7.59, 5.25, 6.05], [6.29, 2.06, 8.18], [11.0, 1.1, 9.84], [0.45, 5.95, 8.98]], "Si": [[7.86, 2.34, 8.44], [2.96, 3.21, 2.86], [4.75, 0.12, 2.43], [5.56, 9.62, 0.83], [5.6, 9.0, 5.3], [1.98, 7.37, 1.0], [6.54, 4.67, 4.94], [1.82, 6.2, 9.76], [11.35, 4.92, 7.96], [10.1, 2.94, 0.8], [10.32, 10.28, 6.67], [1.65, 5.59, 3.03], [9.86, 0.13, 9.23], [5.88, 1.55, 5.04], [2.69, 10.37, 1.17], [7.34, 10.82, 10.23], [7.61, 2.11, 11.22], [4.8, 1.62, 7.87], [0.08, 2.58, 9.88], [7.92, 10.78, 4.99], [0.89, 1.03, 1.94], [4.93, 2.61, 0.79], [8.92, 4.55, 6.57], [5.03, 6.79, 0.66], [3.01, 7.63, 4.86], [11.26, 5.25, 5.15], [5.28, 10.3, 8.1], [5.0, 6.53, 6.6], [4.36, 7.51, 9.19], [11.54, 8.31, 5.06], [3.05, 3.24, 9.85], [10.67, 10.89, 4.01]]}}, "density": {"method": "The volume that VASP's r²SCAN+rVV10 gave after the learned potential's quench.", "known_error": "It was 4% from the measured density (root mean square) in 45 oxide glasses and dense films.", "g_per_cm3": 2.16}, "thermal_conductivity": {"method": "Calculated by the harmonic theory of Allen and Feldman, in r²SCAN+rVV10 without spin, by our plane-wave PAW DFT code. That relaxed the cell's atoms again at its volume, to 0.003 eV/Å, and found its force constants by perturbation theory, at 500 eV and Γ. They were interpolated to 4×4×4 wavevectors, with the long-ranged forces of the Born charges. A mode's diffusivity sums its couplings to the others by the heat flux, and we gave that sum's delta function a Gaussian's standard deviation of 1.5 meV, which is four spacings of the lower half of the modes. The modes have Bose–Einstein statistics, and the structure is frozen at every temperature. Anharmonicity, the long free paths of sound waves, any electrons' heat and a film's interfaces are left out.", "known_error": "It usually reads low, and it failed its check on films. For about 55 bulk oxide glasses at room temperature, it gave a median 0.8 of the measured value, and 0.65 to 1.1 for eight in ten. About a quarter of those were measured as diffusivities, which we multiplied by our own heat capacities. For 19 oxide and nitride films the median was 0.8 too, but that range was 0.5 to 1.6, and it predicted the changes between one laboratory's films no better than assuming none. In–Zn and In–Ga–Zn oxides read 0.45 to 0.75, and no oxide of Hf or Zr could be checked. Other temperatures are nearly unchecked, and the cold values can be much lower still, as Si₃N₄'s was at 100 K.", "at_300_k_w_per_m_k": 0.87, "along_x_y_and_z_at_300_k_w_per_m_k": [0.929, 0.862, 0.818], "by_temperature_w_per_m_k": {"100 K": 0.435, "150 K": 0.604, "200 K": 0.721, "250 K": 0.806, "300 K": 0.87, "400 K": 0.958, "500 K": 1.02, "600 K": 1.05}}, "dielectric_response": {"method": "Perturbation theory in r²SCAN+rVV10 by our DFT code, on a shifted 2×2×2 mesh, with the ions' part from the harmonic modes at Γ. One soft mode can dominate that part in a cell.", "known_error": "These weren't themselves checked against measurements. In 356 oxide cells both constants were a median 2% above those of a method in VASP, whose static constant erred by about 25% against measured oxides. That one was 1.6 to 1.8 times too high for five of nine films with much La or Zr, and only 0.4 to 0.6 of the four highest measured constants, those of Nb₂O₅, SrTa₂O₆, LaLuO₃ and a bismuth borate.", "electronic_dielectric_constant": 2.11, "static_dielectric_constant": 3.89, "mean_born_charges_e": {"Mg": 2.03, "O": -1.59, "Si": 3.15}}, "run_times": ["r²SCAN+rVV10 relaxation, perturbation theory with a field and Allen–Feldman sums in our DFT code (100 atoms): 542 s on 16 vCPUs (AMD EPYC)."]}